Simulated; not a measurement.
{"material": "CuGa₂ with Ni on 1 of 7 Cu sites and In on 3 of 14 Ga sites", "family": "alloyed compounds of solder joints and wire bonds", "design": {"compound": "CuGa2", "pad_additive": "Ni", "pad_percent": 20, "solder_additive": "In", "solder_percent": 20}, "formula": "Cu6NiGa11In3", "started_from": "a measured structure of the plain compound (Zeitschrift für Metallkunde 63, 52, 1972; Crystallography Open Database 1524302)", "space_group_of_that_start": "P4/mmm", "method": "r²SCAN, at 0 K, with the cell and atoms relaxed and without spin–orbit coupling", "check_against_measurements": {"summary": "For plain compounds the change of volume passed its check against diffraction, where differences between two missed by 1.6 percentage points (root mean square, 106 crystals), or 2.1 for those of Fe and Co (19). So did an additive's effect on it in alloys without Fe or Co, missing by 0.8 in 10 series. The heat was compared with calorimetry on 52 crystals, and on 11 additions, whose effects it missed by 3.7 kJ for each mole of atoms, against a bar of 2.5, and the energy above rivals is unchecked.", "properties": {"change of volume": {"bar": "missed, with an error in an additive's effect of 1.01 percentage points in alloys with Fe or Co, the only ones that missed, against a bar of 1 and 1.7 for predicting no change", "least_change_taken_as_resolved": "2.2 percentage points"}, "heat of reaction": {"bar": "missed, with an error in a change of 11 kJ for each mole of atoms, against a bar of 8 and 27 for predicting no change", "least_change_taken_as_resolved": "11.1 kJ/mol of atoms"}}}, "warnings": "The compound is in the lowest of the ordered structures that were tried, which isn't always the one that is known, and it may form only when hot or under pressure. Most measured compounds of Cu, Ni, Fe and Co give out more heat than is calculated, so a positive heat needn't mean that one doesn't form. The rivals are the elements and a list of binary compounds, calculated in the same way, with no solid solutions or ternary compounds. Phonons aren't tested.", "volume_change_on_forming_from_the_solid_elements_percent": -8.11, "heat_of_formation_kJ_per_mole_of_atoms": -7.91, "energy_above_its_rivals_kJ_per_mole_of_atoms": 2.99, "rivals_lowest_mixture_by_shares_of_the_atoms": {"In": 0.143, "Cu9Ga4": 0.111, "CuGa2": 0.628, "Ni2Ga3": 0.119}, "largest_move_of_an_atom_on_relaxing_angstrom": 0.33, "largest_strain_of_the_cells_shape_percent": 1.4, "passes_the_test_of_stability": true, "test_of_stability": "On relaxing, no atom moves by over 0.6 Å and the cell's shape strains by at most 12%. The crystal also lies at most 5 kJ for each mole of atoms above its rivals, or, if the compound without additives already lies above its own rivals, at most 5 kJ more than that.", "volume_cubic_angstrom_per_atom": 16.15, "density_g_per_cm3": 7.596, "structure_before_relaxing": {"cell_angstrom": [[6.4012, 0.0, 0.0], [1.2802, 7.0454, 0.0], [2.5605, 2.16, 7.5129]], "symbols": ["Cu", "Ga", "Ga", "Cu", "Ga", "Ga", "Cu", "Ga", "Ga", "Ni", "Ga", "In", "Cu", "In", "Ga", "Cu", "Ga", "Ga", "Cu", "Ga", "In"], "fractional_positions": [[0.0, 0.0, 0.0], [0.79857, 0.90286, 0.80214], [0.91571, 0.66857, 0.62643], [0.85714, 0.28571, 0.71429], [0.65571, 0.18857, 0.51643], [0.77286, 0.95429, 0.34071], [0.71429, 0.57143, 0.42857], [0.51286, 0.47429, 0.23071], [0.63, 0.24, 0.055], [0.57143, 0.85714, 0.14286], [0.37, 0.76, 0.945], [0.48714, 0.52571, 0.76929], [0.42857, 0.14286, 0.85714], [0.22714, 0.04571, 0.65929], [0.34429, 0.81143, 0.48357], [0.28571, 0.42857, 0.57143], [0.08429, 0.33143, 0.37357], [0.20143, 0.09714, 0.19786], [0.14286, 0.71429, 0.28571], [0.94143, 0.61714, 0.08786], [0.05857, 0.38286, 0.91214]]}, "structure_after_relaxing": {"cell_angstrom": [[6.4646, 0.0213, -0.0202], [1.3164, 6.9852, -0.0635], [2.5695, 2.0856, 7.4897]], "symbols": ["Cu", "Ga", "Ga", "Cu", "Ga", "Ga", "Cu", "Ga", "Ga", "Ni", "Ga", "In", "Cu", "In", "Ga", "Cu", "Ga", "Ga", "Cu", "Ga", "In"], "fractional_positions": [[-0.00814, -0.00968, 0.01796], [0.79378, 0.90484, 0.81766], [0.92194, 0.67251, 0.61298], [0.85309, 0.28629, 0.7003], [0.65142, 0.20004, 0.51813], [0.76816, 0.94404, 0.3407], [0.71826, 0.56695, 0.42425], [0.51102, 0.49094, 0.23026], [0.62958, 0.22122, 0.06229], [0.58385, 0.86156, 0.14292], [0.36587, 0.7839, 0.97508], [0.48618, 0.53622, 0.76847], [0.454, 0.14105, 0.85802], [0.23063, 0.03865, 0.66378], [0.35854, 0.79252, 0.4546], [0.27662, 0.43373, 0.55236], [0.07901, 0.33828, 0.36483], [0.21814, 0.07625, 0.19285], [0.12875, 0.70925, 0.29135], [0.92699, 0.63581, 0.10119], [0.05228, 0.37564, 0.91001]]}, "additives_sites": "One ordered arrangement, the lowest that the learned potential PET-MAD found on relaxing candidates. It also gave the starting volume.", "run_times": ["search of arrangements with the learned potential PET-MAD (21 atoms): 87 s on 16 vCPUs (AMD EPYC).", "r²SCAN relaxation of the cell, 2 runs (21 atoms): 811 to 2,006 s each on 16 vCPUs (AMD EPYC, Intel Xeon).", "r²SCAN bands in the DFT code (21 atoms): 422 s on 16 vCPUs (Intel Xeon)."]}